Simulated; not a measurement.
{"material": "amorphous Hf₀.₉Sm₀.₁O₁.₉₅ on 4H-SiC", "family": "amorphous insulators on GaN and silicon carbide", "design": {"channel": "4H-SiC", "host": "Hf", "guest": "Sm", "share": 0.1, "nitrogen": 0}, "what": "one cell of amorphous Hf₀.₉Sm₀.₁O₁.₉₅", "formula": "Hf32Sm4O70", "method": "Quenched from the melt with the learned potential PET-MAD, which also gave the vibrations, and relaxed with its cell in r²SCAN (our DFT code). The gap with vibrations is from one snapshot, so its difference from the gap at rest is noisy. A gap is at Γ. It passes over one filled level for every 20 anions, and up to as many empty ones that are spread over fewer than ten atoms. The optical permittivity is from r²SCAN in VASP.", "check_against_measurements": {"summary": "Barriers for holes were compared with 18 photoemission values from three groups, mostly of simple oxides on GaN. A change of insulator within one group's values was 0.63 eV off, against 1.03 eV for predicting no change, but among the metal oxides alone it was hardly better than predicting no change. Barriers for electrons failed the same check (1.6 eV off, no better than no change), and oxynitrides, the interface's own dipole and the other properties are unchecked.", "properties": {"barrier for holes": {"bar": "missed, with an error in a change of 0.63 eV, where 0.5 was allowed and predicting no change gives 1.03", "least_change_taken_as_resolved": "0.65 eV"}}, "failed": {"barrier for electrons": "an error in a change of 1.63 eV, against a bar of 0.50 and 1.60 for predicting no change"}}, "known_limit": "Against 12 measured cases on GaN and SiC, ten of this method's conduction edges were within about 0.8 eV, as often high as low. MgO's was about 3 eV too low, and that of an oxide of Al and Ti 1.5 eV too high. So a change in the barrier for electrons between insulators was no better than predicting none. Where our DFT code holds a lanthanide's 4f shell in the core, it uses pslibrary's PAW files with an added f projector. That projector was set by agreement with VASP, so a repeat in VASP isn't wholly independent.", "caveats": ["The learned potential treated Sm as Y. DFT has Sm with its 4f shell in the core, so the edges leave out any 4f levels.", "By our own rule, a cell is partly crystallised if its cations' strongest Bragg peak is over half a perfect crystal's. Glassy ones have 0.15 to 0.4 of it, and some lie between.", "The hybrid's gaps of these glasses can miss those of real films by about 2 eV either way. Silica's is 9.9 eV against a measured 8.9 (Afanas'ev and Stesmans, 2000), and MgO's barriers on GaN are 2.3 eV for holes and 0.1 for electrons, against a measured 1.2 and 2.8 (Supardan and colleagues, 2019)."], "quench_ps": 14.1, "partly_crystallised": false, "density_g_cm3": 8.563, "optical_permittivity_zz": 3.947, "gap_ev": {"r2scan": 4.56, "hse06": 5.613, "dielectric_dependent_pbe0": 6.4, "dielectric_dependent_pbe0_with_vibrations": 6.181}, "cations": {"Hf": {"anions_around": 6.344, "median_bond_angstrom": 2.105}, "Sm": {"anions_around": 7.0, "median_bond_angstrom": 2.386}}, "largest_force_left_ev_angstrom": 0.032, "structure_from_learned_potential": {"lattice_angstrom": [[11.3, 0.0, 0.0], [0.0, 11.3, 0.0], [0.0, 0.0, 11.3]], "sites_fractional": [["O", 0.1529, 0.4826, 0.5565], ["O", 0.9702, 0.5141, 0.1412], ["O", 0.9516, 0.8222, 0.5646], ["O", 0.141, 0.6571, 0.1226], ["O", 0.4058, 0.8187, 0.7867], ["O", 0.1555, 0.7245, 0.5443], ["Sm", 0.8889, 0.0885, 0.7059], ["Sm", 0.9575, 0.9699, 0.3099], ["Hf", 0.6855, 0.7392, 0.2771], ["O", 0.4456, 0.4098, 0.6423], ["Hf", 0.8874, 0.072, 0.9981], ["O", 0.4684, 0.9505, 0.0077], ["O", 0.9387, 0.3586, 0.354], ["Hf", 0.9672, 0.6855, 0.2212], ["Hf", 0.4073, 0.2881, 0.0126], ["O", 0.3143, 0.9355, 0.3059], ["Hf", 0.2374, 0.812, 0.1977], ["O", 0.0659, 0.3019, 0.127], ["O", 0.6355, 0.8495, 0.9054], ["O", 0.2722, 0.1666, 0.221], ["Hf", 0.597, 0.2725, 0.3745], ["Hf", 0.1085, 0.9091, 0.5643], ["Hf", 0.1447, 0.4722, 0.1148], ["O", 0.5553, 0.6208, 0.1733], ["O", 0.1329, 0.4972, 0.9365], ["O", 0.9287, 0.452, 0.5618], ["Hf", 0.8117, 0.4775, 0.4218], ["O", 0.3447, 0.1548, 0.6598], ["O", 0.888, 0.9431, 0.8695], ["O", 0.3068, 0.387, 0.1168], ["Hf", 0.508, 0.5387, 0.5234], ["O", 0.2068, 0.958, 0.0742], ["O", 0.581, 0.6593, 0.4139], ["O", 0.3805, 0.4713, 0.4115], ["Sm", 0.2019, 0.4455, 0.7541], ["O", 0.5031, 0.3445, 0.2265], ["Hf", 0.1491, 0.1381, 0.0911], ["O", 0.906, 0.66, 0.8615], ["O", 0.5775, 0.5926, 0.6849], ["Hf", 0.3068, 0.8898, 0.9442], ["O", 0.9408, 0.1906, 0.5553], ["O", 0.1828, 0.786, 0.8594], ["O", 0.8201, 0.6398, 0.5163], ["Hf", 0.8921, 0.3584, 0.1747], ["Hf", 0.4961, 0.2487, 0.6893], ["Hf", 0.3198, 0.3419, 0.3005], ["Hf", 0.5387, 0.7682, 0.0594], ["O", 0.079, 0.0236, 0.695], ["O", 0.7515, 0.7708, 0.7339], ["O", 0.5975, 0.1989, 0.5553], ["Hf", 0.1799, 0.1415, 0.7916], ["O", 0.6764, 0.1189, 0.3517], ["Hf", 0.0649, 0.6663, 0.9266], ["Hf", 0.2945, 0.0902, 0.3895], ["O", 0.6202, 0.3476, 0.7928], ["O", 0.0319, 0.6175, 0.3883], ["O", 0.4433, 0.0071, 0.4884], ["O", 0.4244, 0.2191, 0.3924], ["O", 0.3794, 0.3466, 0.8482], ["O", 0.1887, 0.4683, 0.2928], ["O", 0.1223, 0.2795, 0.6973], ["O", 0.5399, 0.4196, 0.9968], ["Hf", 0.0473, 0.3156, 0.5097], ["Hf", 0.5768, 0.7525, 0.7635], ["O", 0.1186, 0.0154, 0.4292], ["O", 0.6719, 0.8659, 0.421], ["O", 0.3077, 0.7047, 0.3188], ["O", 0.7765, 0.9918, 0.5878], ["O", 0.1031, 0.6196, 0.7344], ["O", 0.3417, 0.5784, 0.7805], ["Hf", 0.4979, 0.4926, 0.8203], ["Sm", 0.4459, 0.8138, 0.4092], ["O", 0.5607, 0.872, 0.6232], ["O", 0.7402, 0.9957, 0.0525], ["O", 0.959, 0.7664, 0.0502], ["O", 0.2959, 0.0102, 0.8172], ["O", 0.1957, 0.2531, 0.4206], ["O", 0.6473, 0.4224, 0.4733], ["Hf", 0.6088, 0.0279, 0.939], ["O", 0.728, 0.3633, 0.2719], ["O", 0.8523, 0.8134, 0.2864], ["Hf", 0.8178, 0.7922, 0.9358], ["O", 0.5669, 0.1936, 0.0075], ["Hf", 0.0016, 0.6203, 0.5688], ["O", 0.7206, 0.7468, 0.089], ["O", 0.761, 0.4353, 0.0494], ["O", 0.265, 0.1889, 0.9628], ["O", 0.0757, 0.83, 0.2683], ["O", 0.0501, 0.13, 0.9195], ["Hf", 0.4139, 0.9818, 0.6793], ["Hf", 0.6197, 0.4662, 0.1559], ["Hf", 0.2658, 0.7167, 0.6995], ["Hf", 0.773, 0.8056, 0.5667], ["O", 0.5406, 0.835, 0.2292], ["Hf", 0.6303, 0.0283, 0.4927], ["O", 0.3717, 0.6614, 0.55], ["O", 0.992, 0.0609, 0.1491], ["O", 0.3527, 0.7593, 0.0616], ["O", 0.7951, 0.5858, 0.2765], ["O", 0.5409, 0.0801, 0.7748], ["O", 0.5417, 0.644, 0.9107], ["Hf", 0.6999, 0.2994, 0.9467], ["O", 0.8323, 0.2307, 0.0646], ["Hf", 0.2299, 0.5859, 0.4253], ["O", 0.2778, 0.8875, 0.6086], ["O", 0.7747, 0.1552, 0.8607]]}, "structure_after_r2scan": {"lattice_angstrom": [[11.329, 0.041, -0.036], [0.041, 11.506, -0.061], [-0.036, -0.061, 11.059]], "sites_fractional": [["O", 0.1512, 0.4815, 0.5541], ["O", 0.9698, 0.5182, 0.1406], ["O", 0.9558, 0.8261, 0.5599], ["O", 0.1401, 0.658, 0.1232], ["O", 0.4056, 0.818, 0.7909], ["O", 0.1565, 0.7201, 0.5478], ["Sm", 0.8959, 0.0959, 0.7011], ["Sm", 0.9456, 0.9785, 0.3206], ["Hf", 0.6838, 0.7365, 0.2788], ["O", 0.4442, 0.4087, 0.6411], ["Hf", 0.8856, 0.0729, 0.9994], ["O", 0.4685, 0.9528, 0.0075], ["O", 0.941, 0.3665, 0.3509], ["Hf", 0.9685, 0.6879, 0.2237], ["Hf", 0.4083, 0.2874, 0.017], ["O", 0.315, 0.9384, 0.3051], ["Hf", 0.2323, 0.8169, 0.2013], ["O", 0.0665, 0.3062, 0.1239], ["O", 0.6351, 0.8511, 0.9039], ["O", 0.2772, 0.1696, 0.2147], ["Hf", 0.5998, 0.2684, 0.3728], ["Hf", 0.1159, 0.9041, 0.5584], ["Hf", 0.1439, 0.4747, 0.1162], ["O", 0.5562, 0.6213, 0.1705], ["O", 0.1311, 0.4992, 0.9363], ["O", 0.9293, 0.4495, 0.5651], ["Hf", 0.8092, 0.4761, 0.4243], ["O", 0.3398, 0.1572, 0.6636], ["O", 0.8856, 0.9423, 0.8705], ["O", 0.3057, 0.3898, 0.1156], ["Hf", 0.5098, 0.5362, 0.5237], ["O", 0.2029, 0.9627, 0.0753], ["O", 0.5843, 0.6578, 0.4197], ["O", 0.3824, 0.4738, 0.4086], ["Sm", 0.205, 0.4389, 0.7528], ["O", 0.5045, 0.345, 0.2252], ["Hf", 0.1468, 0.1417, 0.0882], ["O", 0.9072, 0.6626, 0.8564], ["O", 0.5797, 0.5889, 0.6876], ["Hf", 0.3063, 0.8931, 0.9476], ["O", 0.9425, 0.1801, 0.5249], ["O", 0.1835, 0.7852, 0.8636], ["O", 0.8248, 0.6381, 0.5157], ["Hf", 0.8933, 0.3636, 0.17], ["Hf", 0.4935, 0.2498, 0.6894], ["Hf", 0.3209, 0.3434, 0.301], ["Hf", 0.537, 0.769, 0.0589], ["O", 0.0845, 0.0195, 0.6893], ["O", 0.7497, 0.7698, 0.7294], ["O", 0.6008, 0.1993, 0.5558], ["Hf", 0.1805, 0.1403, 0.7869], ["O", 0.6749, 0.114, 0.3501], ["Hf", 0.0654, 0.6668, 0.927], ["Hf", 0.2967, 0.0938, 0.3871], ["O", 0.6208, 0.3456, 0.7904], ["O", 0.0342, 0.6185, 0.3872], ["O", 0.4435, 0.0151, 0.4918], ["O", 0.4258, 0.2219, 0.3936], ["O", 0.3852, 0.3455, 0.849], ["O", 0.1881, 0.4666, 0.2957], ["O", 0.1082, 0.2719, 0.6904], ["O", 0.541, 0.4176, 0.0], ["Hf", 0.0455, 0.3126, 0.5031], ["Hf", 0.5762, 0.751, 0.7614], ["O", 0.1259, 0.0166, 0.4288], ["O", 0.6698, 0.8663, 0.4229], ["O", 0.3, 0.7084, 0.3221], ["O", 0.7767, 0.9895, 0.5884], ["O", 0.1066, 0.6184, 0.7367], ["O", 0.3445, 0.5777, 0.7864], ["Hf", 0.5003, 0.4932, 0.8236], ["Sm", 0.444, 0.8143, 0.421], ["O", 0.5532, 0.8716, 0.6239], ["O", 0.7409, 0.9995, 0.0588], ["O", 0.9585, 0.7679, 0.051], ["O", 0.2902, 0.0069, 0.8153], ["O", 0.1967, 0.2542, 0.4175], ["O", 0.6463, 0.42, 0.4736], ["Hf", 0.6102, 0.0276, 0.9402], ["O", 0.7308, 0.3558, 0.2727], ["O", 0.8509, 0.8055, 0.2975], ["Hf", 0.8185, 0.7929, 0.9337], ["O", 0.5656, 0.1922, 0.0079], ["Hf", 0.0041, 0.6155, 0.5706], ["O", 0.7205, 0.7497, 0.0896], ["O", 0.7599, 0.4348, 0.0487], ["O", 0.2634, 0.1931, 0.9579], ["O", 0.071, 0.834, 0.2729], ["O", 0.0473, 0.129, 0.9158], ["Hf", 0.4123, 0.982, 0.6817], ["Hf", 0.6233, 0.4689, 0.1613], ["Hf", 0.268, 0.7144, 0.7052], ["Hf", 0.7809, 0.8059, 0.5618], ["O", 0.5402, 0.8316, 0.2316], ["Hf", 0.6297, 0.0283, 0.4946], ["O", 0.3728, 0.6556, 0.5546], ["O", 0.9919, 0.0672, 0.1527], ["O", 0.3513, 0.7655, 0.0655], ["O", 0.7827, 0.5764, 0.2733], ["O", 0.5388, 0.0806, 0.7732], ["O", 0.544, 0.645, 0.912], ["Hf", 0.697, 0.2969, 0.9474], ["O", 0.8359, 0.2341, 0.0602], ["Hf", 0.232, 0.5855, 0.4261], ["O", 0.2853, 0.8803, 0.6012], ["O", 0.7676, 0.1502, 0.8616]]}, "run_times": ["r²SCAN and HSE06 on the channel's crystal in our DFT code (8 atoms): 8 s on 16 vCPUs (Intel Xeon).", "melt, quench and vibrations of the glass with PET-MAD, 6 runs (106 atoms): 2,158 to 2,263 s each on 4 vCPUs (AMD EPYC).", "r²SCAN relaxation of the glass in our DFT code, 6 runs (106 atoms): 263 to 581 s each on 16 vCPUs (Intel Xeon).", "levels of the glass in our DFT code, once with HSE06 and twice with dielectric-dependent PBE0, 6 runs (106 atoms): 691 to 991 s each on 16 vCPUs (Intel Xeon).", "melt and quench of the insulator on the channel with PET-MAD, 10 runs (286 atoms): 1,383 to 1,623 s each on 16 vCPUs (AMD EPYC).", "r²SCAN relaxation of the stack in our DFT code, 10 runs (382 atoms): 334 to 851 s each on 16 vCPUs (Intel Xeon)."]}